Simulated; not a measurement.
{"film": "amorphous Ga₂O₃", "guest": "Cs", "method": "Plane-wave PAW DFT in our DFT code, at Γ, in fixed periodic cells with one added atom of the guest. Many starts were proposed by a learned potential, and r²SCAN found every structure here, with a cutoff of 330 eV, coarse grids and a held total spin. Energies are single points at those structures, with a free spin and the program's search for lower electronic states, in r²SCAN, r²SCAN+rVV10 and PBEsol at 570 eV, and in HSE06 and DD-PBE0 at 510 eV. (The cutoffs are smooth, and the program's warnings quote their upper ends, 10% higher.) Another method may prefer another site, spin or path than r²SCAN's. DD-PBE0 is PBE0 with 1/ε∞ of exact exchange, here 0.29. A full shell with a wide gap was tested for a magnetic state only in r²SCAN. There is no spin–orbit coupling, and no thermal or zero-point term. A cell's highest filled and lowest empty Kohn–Sham levels are given where they lie at the guest, shifted for its images, which can put them outside the gap.", "cells": "The film is modelled by 6 periodic cells, with no surface, which were chosen from 8 for a low energy and a wide gap. First the learned potential PET-MAD-S 1.6 quenched them from the melt at a median rate of about 50 K/ps, with springs to keep hot anions from pairing. r²SCAN, in an earlier build of our DFT code, then aged each by keeping whichever of over 100 local disturbances lowered it, and r²SCAN+rVV10 relaxed it to zero stress. This record uses 2 of them.", "check_against_measurements": "We found no measured energy of solution or charge level to check these against. Ten ions' bonds in silica, two silicate glasses and As₂Se₃ were a mean of 3.7% from those in X-ray absorption, and mostly too long, which missed our mark of 3%. The measured ions have compensating charges nearby, which these lack, and six are in a glass of another composition.", "known_errors": "Cells scatter by a median 0.14 eV, and in 10 trials another seed's first search moved the stablest energy by a mean of 0.15 eV (each about 6% of a typical one), and at worst by 0.65 eV. In cells four times as large, 9 energies at charge +1 moved by a mean of 0.02 eV (about 1%), 16 at +2 by 0.10 eV (2%), and 10 at higher charges by 0.25 eV (5%), and at worst by 0.53 eV. About a tenth of charged sites have a potential that is centred away from the guest, and can be further off. VASP's r²SCAN, at the same structures, differed from 21 energies of solution by a mean of 0.04 eV (1.5%). A search twice as hard found a site over 0.1 eV lower for 16 of 81 charges, and ended that much higher for 3. Real films have rarer and deeper sites, and other defects, than a few small cells do, and their density may differ.", "film_alone": {"atoms_in_a_cell": {"Ga": 42, "O": 63}, "density_g_per_cm3": 5.33, "r²SCAN_permittivity_at_Γ_as_a_median_of_three_cells": {"static": 11.27, "optical": 3.47}, "gap_at_Γ_eV": {"r²SCAN": 2.6, "r²SCAN+rVV10": 2.55, "PBEsol": 1.95, "HSE06": 3.78, "DD-PBE0": 4.93}}, "definitions": "An energy of solution is that of moving one atom from its own crystal (bcc Cs, relaxed in each semilocal method on a dense mesh), or from the vacuum, to the lowest site found in a cell. Any electrons go to or from the middle of that method's gap. A real contact sets another Fermi level, and each eV higher adds the charge × 1 eV, so a negative energy needn't mean that the metal dissolves. A charge is the whole cell's, and needn't be the guest's oxidation state. Its images are corrected by Kumagai and Oba's scheme. Charges from 0 to +1 were tried. A learned potential relaxed over 100 starts in a cell, in its voids and its bonds, and at each charge r²SCAN relaxed the lowest few and some others. The guest replaces no atom, so a slow reaction with the film could end lower. A charge has values only if r²SCAN leaves no loose electron, hole or spin in the film in at least half of the cells, though the film's own bonds may take up or give a pair of electrons. A level under 0 or over the gap lies in a band. Two of the film's atoms count as bonded up to 0.33 Å over their covalent radii's sum, unless both are Si, Ge, B or P and they share two or more N, O or C neighbours. A bond is listed as broken or made only if their distance also changes by over 0.5 Å, and a metal's contacts with metals, Si or Ge aren't listed.", "stablest_charge_at_mid-gap": {"r²SCAN": "+1", "r²SCAN+rVV10": "+1", "PBEsol": "+1", "HSE06": "+1", "DD-PBE0": "+1"}, "its_mean_energy_of_solution_eV": {"from_its_crystal": {"r²SCAN": -2.75, "r²SCAN+rVV10": -3.24, "PBEsol": -2.79}, "from_the_free_atom": {"r²SCAN": -3.42, "r²SCAN+rVV10": -4.01, "PBEsol": -3.56, "HSE06": -3.1, "DD-PBE0": -3.24}}, "references'_moments_μB": {"the_free_atom": 1.0}, "methods_agree_on": {"the_sign_from_its_crystal": true, "the_sign_from_the_free_atom": true}, "by_charge": {"+1": {"mean_from_its_crystal_eV": {"r²SCAN": -2.75, "r²SCAN+rVV10": -3.24, "PBEsol": -2.79}, "mean_from_the_free_atom_eV": {"r²SCAN": -3.42, "r²SCAN+rVV10": -4.01, "PBEsol": -3.56, "HSE06": -3.1, "DD-PBE0": -3.24}, "r²SCAN_lowest_sites": {"cell 1": {"from_its_crystal_eV": -2.77, "charge_correction_in_that_eV": 0.25, "film's_bonds_changed": "none", "neighbours_Å": "O 2.79, O 2.82, O 2.89, O 2.99, O 3.00, O 3.03, O 3.15, O 3.25, O 3.67", "guest's_Bader_charge_e": 0.85, "cell's_moment_μB": 0, "highest_filled_level": {"over_the_film's_valence_edge_eV": -0.29, "share_on_the_guest": 0.03}, "atoms_within_3.6_Å_of_the_guest_xyz": "O -2.49 -0.45 -1.18; O 1.73 -2.22 0.21; O 0.85 -1.42 -2.37; O 0.96 2.44 1.44; O 2.05 -0.07 2.19; O 1.22 2.29 -1.57; O -2.39 1.28 1.61; O -0.70 0.41 3.15; Ga -3.19 0.76 -0.04; Ga 2.44 -1.72 -1.44; Ga -0.68 2.20 2.44; Ga 0.74 -0.63 3.34; Ga -2.89 -2.06 -0.46"}, "cell 2": {"from_its_crystal_eV": -2.72, "charge_correction_in_that_eV": 0.33, "film's_bonds_changed": {"broken": {"Ga–O": 19}, "made": {"Ga–O": 20}}, "neighbours_Å": "O 2.83, O 2.99, O 3.08, O 3.20, O 3.24, O 3.25, O 3.38, O 3.50", "guest's_Bader_charge_e": 0.88, "cell's_moment_μB": 0, "atoms_within_3.6_Å_of_the_guest_xyz": "O -2.30 -1.33 0.96; O 2.37 1.78 -0.40; O 0.55 1.23 -2.78; O -1.45 -0.80 -2.73; O 1.22 0.30 2.99; O -0.30 -3.12 -0.89; Ga -1.69 -2.88 0.29; O -1.94 0.96 2.60; O 1.19 2.88 1.58; Ga 2.30 1.57 -2.24"}}}}, "charges_with_no_value": {"0": "In r²SCAN an electron lies in the film, away from the guest, in most or all of the cells."}, "run_times": ["the guest's starting places, by geometry alone, 2 runs: 9 to 11 s each on 4 vCPUs (AMD EPYC 9755).", "relaxations with a learned potential, and not DFT, 8 runs (106 atoms): 4 to 26 s each on one shared H100.", "relaxations at each charge, in r²SCAN at the searches' cutoff, in our DFT code, 2 runs (106 atoms): 36 to 39 s each on one H100.", "single points in r²SCAN, then r²SCAN+rVV10, then PBEsol, with the search for lower states, in our DFT code, 4 runs (105 to 106 atoms): 54 to 92 s each on 8 vCPUs (AMD EPYC, AMD EPYC 9755).", "single points in HSE06, then DD-PBE0, with the search for lower states, in our DFT code, 2 runs (105 atoms): 13 s each on one H200.", "single points in HSE06, then DD-PBE0, with the search for lower states, in our DFT code, 2 runs (106 atoms): 14 to 20 s each on one H100.", "relaxations of the film with the guest taken out, in r²SCAN at the searches' cutoff, in our DFT code, 2 runs (105 atoms): 61 to 62 s each on 4 vCPUs (AMD EPYC 9755).", "relaxations at each charge, in r²SCAN at the searches' cutoff, in our DFT code: 2 s on 4 vCPUs (AMD EPYC 9755).", "single points in r²SCAN, with the search for lower states, in our DFT code (105 atoms): 41 s on 8 vCPUs (AMD EPYC 9755).", "the free atom in r²SCAN, in our DFT code (1 atoms): 30 s on 8 vCPUs (AMD EPYC).", "the free atom in r²SCAN+rVV10, in our DFT code (1 atoms): 37 s on 8 vCPUs (AMD EPYC).", "the free atom in PBEsol, in our DFT code (1 atoms): 22 s on 8 vCPUs (AMD EPYC).", "the free atom in HSE06, in our DFT code (1 atoms): 32 s on 8 vCPUs (AMD EPYC).", "the free atom in DD-PBE0, in our DFT code (1 atoms): 70 s on 8 vCPUs (AMD EPYC 9755).", "the guest's own crystal, relaxed in r²SCAN, in our DFT code (1 atoms): 26 s on 8 vCPUs (AMD EPYC).", "the guest's own crystal, relaxed in r²SCAN+rVV10, in our DFT code (1 atoms): 19 s on 8 vCPUs (AMD EPYC).", "the guest's own crystal, relaxed in PBEsol, in our DFT code (1 atoms): 12 s on 8 vCPUs (AMD EPYC)."]}